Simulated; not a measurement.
{"formula": "Ba4AgAuO6", "space_group": "Cmcm", "property": "point defect", "of": {"defect": "O vacancy", "site": ["O", "8f", 0, 0.27, 0.6089]}, "method": {"name": "HSE06 supercell at one k-point, with the atoms held where r²SCAN left them after a search in PBEsol, and corrected for its size", "program": "VASP 6.6.1, with our DFT code for the band gap and the permittivities, and pydefect 0.10.1 for the correction", "known_error": "Seven anion vacancies' levels were 0.5 eV from measured ones on average."}, "notes": ["The remaining notes are on the crystal's structure and ground state.", "r²SCAN puts Cu's and Ag's filled d levels too high, so such a compound's gap is typically 0.8 to 1.5 eV too narrow, and can close."], "caution": "Some of these results are doubtful; see the notes after them.", "values": {"host_band_gap_eV": 3.06, "stable_charges": [1, 0], "further_charges_may_be_stable": true, "transition_levels": [{"charges": "+1/0", "above_valence_band_eV": 0.95, "below_conduction_band_eV": 2.11}]}, "structure": {"cell": {"a": 13.258, "b": 5.807, "c": 11.431}, "sites": [["Ag", "4c", 0, 0.4052, 0.25], ["Ba", "8e", 0.3536, 0, 0], ["Ba", "8g", 0.1457, 0.9338, 0.25], ["Au", "4a", 0, 0, 0], ["O", "8e", 0.1538, 0, 0], ["O", "8f", 0, 0.27, 0.6089], ["O", "8g", 0.1598, 0.4022, 0.25]], "relaxed_in": "r²SCAN", "starting_structure": "a measured one from the Crystallography Open Database"}, "ground_state": {"method": "r²SCAN", "program": "our DFT code", "energy_above_hull_meV_per_atom": 0, "magnetic_order": "none"}, "notes_on_the_results": {"notes": ["Charges from +2 to 0 were calculated, in a supercell of 72 atoms whose images lie 10.9 Å apart. There, at one mean-value k-point, away from Γ, VASP relaxed six defect structures with PBEsol, and then, with r²SCAN, the best at each charge that the defect held. A relaxation stops, often at its first step in the second functional, once it is predicted to gain under 4 meV more in the first or 8 meV in the second, and that gain is counted. One that runs out of steps may have up to 50 meV left. The size correction (after Kumagai and Oba) uses a static permittivity of 12 to 20 by axis. Of three sites it is on the one that is lowest at a charge of +2, by 0.55 and 1.35 eV in PBEsol. Its other charges were started only there, and on another site its levels may differ.", "VASP then ran HSE06 on two of the defect's structures and on the perfect cell, with the atoms held. Those are the states that were stable in r²SCAN or might become so, and the hybrid hasn't tested any other charge. The valence-band top is the perfect cell's highest level, moved by r²SCAN's step from its k-point to the true top, and the gap of 3.1 eV is HSE06's by our DFT code. These values leave out spin–orbit coupling, which hardly changes the ground state's gap.", "As the Fermi level rises through the gap, the defect's charge goes from +1 to 0. (+1/0) lies 0.95 eV above the valence-band top and 2.11 eV below the conduction-band bottom. No negative state was found to be stable in the gap.", "Counting from the valence-band top, the study from r²SCAN's energies, in the same gap, has (+1/0) at 1.08 eV.", "At a charge of +1, with one unpaired electron and 48% of the atoms' spin on one O, its nearest Au (at first 2.00 Å away) moves about 0.2 Å inwards. At a charge of 0, its nearest Au (at first 2.00 Å away) moves about 0.3 Å inwards.", "No run was made at a negative charge, since the search stops where PBEsol shows no level of the defect's own for more electrons, so such a state isn't ruled out.", "HSE06 often makes so wide a gap too narrow, by a few tenths of an eV or, in the widest, by over 2 eV, so levels may lie further from one edge or both than is given, and one just inside the true gap may be missed."]}, "run_times": {"this_property": ["Our DFT code, r²SCAN single point (24 atoms, 24 k-points): 23 s on 4 vCPUs (AMD EPYC).", "Our DFT code, HSE06 single point with band energies (24 atoms, 24 k-points, bands at 5 k-points): 4.9 min on 16 vCPUs (AMD EPYC).", "Our DFT code, r²SCAN single point with band energies (24 atoms, 75 k-points, bands at 4 k-points): 11 s on 16 vCPUs (AMD EPYC).", "Our DFT code, r²SCAN DFPT Γ-point phonons, permittivity and Born charges with their ground state (24 atoms, 40 k-points, further k-points of its own for the field's response): 8.4 min on 16 vCPUs (Intel Xeon).", "pydefect, finite-size charge corrections, 7 runs: 2 to 3 s each on 4 vCPUs (AMD EPYC), summing to 19 s.", "Its runs, timed or not, include those on the perfect crystal, and the semilocal search for the defect's structures."]}}